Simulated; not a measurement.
{"formula": "Cs3Np3SnSe8", "space_group": "R-3m", "property": "orbital make-up of the electronic states", "method": {"name": "r²SCAN+rVV10, with Löwdin's projections of the states", "program": "our DFT code", "known_error": "In our tests on 61 crystals, our DFT code and VASP agreed within 0.05 eV on a centre and 1 point on a share nine times in ten, but another choice of orbitals often changes a share by 10 to 60% of itself, and typically moves a centre by 0.1 eV, or by 0.3 for an early metal's d and 0.7 for a metal's p."}, "notes": ["Our DFT code projects the states on free atoms' orbitals, made orthogonal by Löwdin's method, and our own script averages over energy, so counts and shares are approximate.", "A shell's centre is the mean energy of the middle 80% of its filled states, over all its element's atoms, and its marks are the means around their 10% and 90% points. Its count includes its share of the bonds, so a formally empty shell has one too.", "In reality the 5f states of Np are much changed by spin–orbit coupling and by correlation, which are left out, so their figures are only a rough guide.", "Densities of states are of both spins, and are converged to about 5%, except beside narrow peaks and in dips. Those at the Fermi level are averaged over about 0.1 eV, so beside a steep edge they take in its tail.", "The empty d shell of Cs isn't projected on, though those of Ca, Sr and Ba are. So the other atoms' figures take in part of that weight, and can read up to about a fifth higher than they would beside one of those three.", "The rest of the states lies in shells that aren't named, such as most elements' outer s, or in no orbital, as between the atoms. Most metals' empty p shells aren't projected on, so their neighbours' counts and shares take in part of that weight.", "The d shell of Np is wide enough to take in part of the neighbours' states, so its weight in the filled states and at the Fermi level can be too high.", "These states are calculated without spin–orbit coupling, which would split Cs 5p, Se 4p and Sn 5p.", "The remaining notes are on the crystal's structure and ground state.", "A partly filled 5f shell has several states in r²SCAN, and a calculation can end in one that is up to 0.1 eV per atom above the lowest, with another gap and another ranking of the magnetic orders.", "The ground state's moments on neptunium are the spins alone, without the orbital moments that spin–orbit coupling brings. The real moments on neptunium, and their order, may be quite different, or they may vanish.", "r²SCAN+rVV10 can give a metal moments that are too large, or that the real one lacks, and can choose the wrong order."], "caution": "The crystal's structure or ground state is in some doubt; see the notes after the results.", "values": {"filled_shells": {"Cs 5p": {"electrons_per_atom": 6.0, "centre_eV": -9.27, "lower_mark_eV": -9.7, "upper_mark_eV": -9.1}, "Np 6d": {"electrons_per_atom": 2.0, "centre_eV": null, "lower_mark_eV": null, "upper_mark_eV": -1.6}, "Np 5f": {"electrons_per_atom": 4.1, "centre_eV": -0.92, "lower_mark_eV": -2.2, "upper_mark_eV": -0.4}, "Sn 5s": {"electrons_per_atom": 1.6, "centre_eV": -6.24, "lower_mark_eV": -10.2, "upper_mark_eV": -0.6}, "Sn 5p": {"electrons_per_atom": 1.8, "centre_eV": null, "lower_mark_eV": null, "upper_mark_eV": -2.8}, "Se 4p": {"electrons_per_atom": 4.7, "centre_eV": -2.61, "lower_mark_eV": -3.9, "upper_mark_eV": -1.6}}, "states_at_the_fermi_level_per_eV_per_atom": 0.31, "mean_states_per_eV_per_atom_in_ranges_from_the_fermi_level": {"−1.5 to 0 eV": 0.53, "−0.3 to 0 eV": 0.27, "0 to 0.3 eV": 0.34, "0 to 1.5 eV": 0.44}, "shares_at_the_fermi_level_percent": {"Se 4p": 38, "Np 5f": 37, "Sn 5s": 12, "Np 6d": 9, "the rest": 3}, "states_at_the_fermi_level_per_eV_per_atom_of_its_element": {"Np 6d": 0.14, "Np 5f": 0.58, "Sn 5s": 0.58, "Sn 5p": 0.021, "Se 4p": 0.22}}, "structure": {"cell": {"a": 8.492, "c": 25.162}, "sites": [["Cs", "9d", 0.5, 0, 0.5], ["Np", "9e", 0.5, 0, 0], ["Sn", "3a", 0, 0, 0], ["Se", "6c", 0, 0, 0.2708], ["Se", "18h", 0.1686, 0.8314, 0.6059]], "relaxed_in": "r²SCAN+rVV10", "starting_structure": "a calculated one from the Alexandria database"}, "ground_state": {"method": "r²SCAN+rVV10", "program": "our DFT code", "energy_above_hull_meV_per_atom": 32, "magnetic_order": "ferromagnetic", "kind_of_order_is_decided_in_this_method": false}, "notes_on_the_results": {"notes": ["Part of Np 6d lies far down, among the s bands, which pull its lower mark down to −12.8 eV, and can pull its centre too, which comes out at −4.17 eV, so neither is given as a value.", "Part of Sn 5p lies far down, among the s bands, which pull its lower mark down to −12.7 eV, and can pull its centre too, which comes out at −4.87 eV, so neither is given as a value.", "Energies are from the Fermi level, and states are counted down to −12 eV, or −17 for Cs 5p, Np 6d, Sn 5s, Sn 5p and Se 4p. A shell may have gaps between its marks, so its centre is a mean and needn't be a level. Weight in a distant band can pull a mark far out, and the centre too.", "Within 1.5 eV of the Fermi level the density of states, per eV and atom and averaged over about 0.1 eV, is highest (2.02) at +1.25 eV. It stays above half of that from +1.12 to +1.38 eV. Unaveraged, it is under 0.002, as in a gap or a very light band, from about +0.52 to +1.17 eV.", "The remaining notes are on the crystal's structure and ground state.", "The magnetic order is undecided, since the lowest states are too close to rank with confidence.", "The ground state's Fermi level lies about 0.5 eV below a gap of about 0.7 eV, with 2 holes between them for every 15 atoms. r²SCAN puts the filled 5f levels of neptunium too high and the empty ones too low, which can close a gap, and then makes its magnetic order unreliable."]}, "run_times": {"this_property": ["Our DFT code, r²SCAN+rVV10 single point with density of states (15 atoms, 5×5×5 k-mesh, 10×10×10 k-mesh for the density of states, spin-polarised): 4.3 min on 16 vCPUs (Intel Xeon)."]}}